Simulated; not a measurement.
{"formula": "Y3Sc2Zn3", "space_group": "Immm", "property": "electric field gradients and quadrupole couplings", "method": {"name": "r²SCAN", "program": "dft", "known_error": "In our tests on 74 crystals, 83 quadrupole couplings of various elements lay typically 10% from the measured ones, and within 25% four times in five, though small ones can be far off."}, "notes": ["The gradients are for atoms at rest. Vzz is the tensor's principal value of largest size. A coupling is the size of eQVzz/h, for the isotope's tabulated quadrupole moment Q (Stone, IAEA, INDC(NDS)-0833, 2021). A site's number counts its element's sites in the structure's order."], "caution": "Some of these results are doubtful; see the notes after them.", "values": {"sites": {"Y1": {"Vzz_1e21_V_per_m2": 1.1, "asymmetry": 0.49}, "Y2": {"Vzz_1e21_V_per_m2": 2.57, "asymmetry": 0.51}, "Sc": {"Vzz_1e21_V_per_m2": 2.81, "asymmetry": 0.23, "Vzz_axis": "along b", "isotope": "45Sc", "quadrupole_coupling_size_MHz": 14.9, "highest_NQR_line_MHz": 3.18}, "Zn1": {"Vzz_1e21_V_per_m2": 1.45, "asymmetry": 0.91, "isotope": "67Zn", "quadrupole_coupling_size_MHz": 4.27, "highest_NQR_line_MHz": 1.15}, "Zn2": {"Vzz_1e21_V_per_m2": 0.57, "asymmetry": 0.33, "isotope": "67Zn", "quadrupole_coupling_size_MHz": 1.67, "highest_NQR_line_MHz": 0.49}}}, "structure": {"cell": {"a": 3.515, "b": 5.059, "c": 20.888}, "sites": [["Y", "2a", 0, 0, 0], ["Y", "4j", 0.5, 0, 0.3786], ["Sc", "4i", 0, 0, 0.2307], ["Zn", "2c", 0.5, 0.5, 0], ["Zn", "4j", 0.5, 0, 0.1233]], "relaxed_in": "r²SCAN", "starting_structure": "a calculated one from the Alexandria database"}, "ground_state": {"method": "r²SCAN", "program": "dft", "energy_above_hull_meV_per_atom": 29, "magnetic_order": "none"}, "notes_on_the_results": {"notes": ["At Y1, Y2, Zn1 and Zn2, a coarser mesh of k-points may change the gradient by up to a quarter, or by 0.04 × 10²¹ V/m² where it is small.", "Where the asymmetry is near 1, Vzz's sign and axis say little."]}, "run_times": {"this_property": ["r²SCAN single point with electric field gradients, 2 runs (8 atoms): 16 s (2,160 k-points) and 18 s (1,280 k-points) on 16 vCPUs (AMD EPYC)."]}}